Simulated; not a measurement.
{"formula": "Ag2CuAsO4", "space_group": "P1", "property": "band gap under pressure", "method": {"name": "r²SCAN, from cells of slightly less and more volume with the shape and atoms relaxed, at 0 K", "program": "dft", "known_error": "In our tests of r²SCAN on nine mostly stiff crystals without moments, the gap's dE/d ln V was on average 1.0 eV from the measured one and its dE/dP 7 meV per GPa, though a soft crystal's error per GPa can be many times that."}, "notes": ["The remaining notes are on the crystal's structure and ground state.", "r²SCAN binds monovalent Cu in oxides too weakly against divalent Cu and the metal, by about 0.1 eV for each Cu atom in our test against measurement. So it makes Cu₂O unstable against CuO and Cu, though the real one is stable.", "r²SCAN puts Cu's and Ag's filled d levels too high, so such a compound's gap is typically 0.8 to 1.5 eV too narrow, and can close."], "caution": "Some of these results are doubtful; see the notes after them.", "values": {"gap_slope_with_pressure_meV_per_GPa": -4.0, "gap_slope_with_log_volume_eV": 0.28, "least_direct_gap_slope_with_log_volume_eV": 0.89, "hydrostatic_bulk_modulus_GPa": 71.6}, "structure": {"cell": {"a": 4.998, "b": 5.058, "c": 5.294, "alpha": 63.7, "beta": 64.95, "gamma": 85.22}, "sites": [["Ag", "1a", 0, 0, 0], ["Ag", "1a", 0.1661, 0.7502, 0.5344], ["Cu", "1a", 0.3814, 0.6061, 0.9755], ["As", "1a", 0.7407, 0.3126, 0.4837], ["O", "1a", 0.0924, 0.2628, 0.2618], ["O", "1a", 0.5272, 0.9908, 0.6308], ["O", "1a", 0.6147, 0.5976, 0.2576], ["O", "1a", 0.753, 0.3794, 0.7667]], "relaxed_in": "r²SCAN", "starting_structure": "a calculated one from the Alexandria database"}, "ground_state": {"method": "r²SCAN", "program": "dft", "energy_above_hull_meV_per_atom": 71, "band_gap_eV": 0.32, "magnetic_order": "none"}, "notes_on_the_results": {"notes": ["With 1% less and more volume (steps of 0.01 in ln V), and the shape and atoms relaxed, the pressure changes by +0.74 and −0.70 GPa, which is a bulk modulus of 71.6 GPa. Each 1% of volume changes a by 0.08%, b by 0.22% and c by 0.66%, and the angles too.", "The r²SCAN gap changes by −1 meV when squeezed and by +5 meV when stretched, so dE/d ln V is 0.28 eV and dE/dP is −4.0 meV per GPa. The two sides differ, so that slope is rough.", "The least direct gap changes by −7 meV when squeezed and by +11 meV when stretched, so its dE/d ln V is 0.89 eV and its dE/dP is −12.5 meV per GPa.", "A slope of under 1 eV in the volume is within the method's error, so even its sign is unsure."]}, "run_times": {"this_property": ["r²SCAN relaxation in a fixed cell, 11 runs (8 atoms, 392 k-points): from 20 s (2 steps) to 54 s (6 steps) on 16 vCPUs (AMD EPYC), summing to 6.3 min.", "r²SCAN single point with band energies, 3 runs (8 atoms, bands at 127 k-points): from 11 s (216 k-points) to 12 s (6×6×6 k-mesh) on 16 vCPUs (AMD EPYC), summing to 35 s.", "Together these used 1.8 vCPU-hours."]}}